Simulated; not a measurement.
{"formula": "Rb3Pu(PO4)2", "space_group": "C2/m", "property": "magnetic ground state among collinear orders", "method": {"name": "r²SCAN", "program": "dft", "known_error": "On compounds of Ce, Yb and the actinides in our tests, it told rightly whether a magnet has a net moment or is an antiferromagnet in 29 of 41, and gave moments to 30 of 43 that have no magnetic order."}, "notes": ["The moments are spins alone, and a site's is that within a sphere whose radius is about 0.4 of its atom's shortest bond.", "The values with spin–orbit coupling rest on a further run, with no atom moved and the spins started along c. All the others leave it out. A small change in an actinide's spin doesn't show that the coupling matters little.", "A partly filled 5f shell has several states in r²SCAN, and a calculation can end in one that is up to 0.1 eV per atom above the lowest, with another gap and another ranking of the magnetic orders. An order of the 5f electrons can distort a crystal far more here than it really does: in our tests it strained a cubic one by 3.5%.", "The moments on plutonium are the spins alone, without the orbital moment, which opposes the spin and is usually as large or larger. The real moments on plutonium, and their order, may be quite different, or they may vanish. With five 5f electrons plutonium's real moment is about 1 μB at most, and with six it is zero, so a larger spin here doesn't mean a larger real moment.", "r²SCAN puts the filled 5f levels of plutonium too high and the empty ones too low, so the real gap may be much wider than r²SCAN's, as it was by 1.5 to 2 eV in our tests of three dioxides.", "With spin–orbit coupling a gap in r²SCAN is usually too narrow, so it needn't be nearer the real one than the gap without."], "caution": "Some of these results are doubtful; see the notes after them.", "structure": {"cell": {"a": 9.985, "b": 5.747, "c": 8.229, "beta": 91.15}, "sites": [["Rb", "2a", 0, 0, 0], ["Rb", "4i", 0.3138, 0, 0.2376], ["Pu", "2c", 0, 0, 0.5], ["P", "4i", 0.3454, 0, 0.7259], ["O", "4i", 0.2194, 0, 0.6126], ["O", "4i", 0.3045, 0, 0.9025], ["O", "8j", 0.0685, 0.2806, 0.3107]], "relaxed_in": "r²SCAN", "starting_structure": "a calculated one from the Alexandria database"}, "values": {"magnetic_order": "ferromagnetic", "kind_of_order_is_decided_in_this_method": false, "net_moment_μB_per_formula_unit": 5.0, "magnetisation_T": 0.25, "site_moments_μB": {"Pu": 4.44}, "with_spin_orbit": {"sizes_of_spin_moments_μB": {"Pu": 4.28}, "net_spin_moment_μB_per_formula_unit": 4.86}, "without_it_on_the_same_k_points": {"sizes_of_spin_moments_μB": {"Pu": 4.44}, "net_spin_moment_μB_per_formula_unit": 5.0}, "list_of_orders_from_another_structure_or_filling": [{"order": "spins opposed in none of the Pu–Pu pairs at 5.76 Å and all at 8.23 Å", "energy_meV_per_magnetic_atom": 0.0}, {"order": "parallel spins", "energy_meV_per_magnetic_atom": 0}, {"order": "spins opposed in 2/3 of the Pu–Pu pairs at 5.76 Å and none at 8.23 Å", "energy_meV_per_magnetic_atom": 0.1}, {"order": "spins opposed in 2/3 of the Pu–Pu pairs at 5.76 Å and all at 8.23 Å", "energy_meV_per_magnetic_atom": 0.1}]}, "ground_state": {"method": "r²SCAN", "program": "dft", "energy_above_hull_meV_per_atom": 0}, "notes_on_the_results": {"notes": ["By their coarse meshes of k-points, the list's energies can be several meV off.", "The runs in the list of orders had another structure, spin state or filling of the orbitals than the ground state, so their energies don't measure the coupling of its spins.", "The lowest orders that were compared lie within 1 meV per magnetic atom of each other, so in this method the crystal would order only below about 10 K, if at all, unless other pairs of spins couple more strongly.", "The crystal's relaxation moved far from the starting structure.", "The crystal's relaxation began in space group P-3m1 with 14 atoms in the primitive cell, and didn't keep that symmetry.", "The magnetic order is undecided, since the lowest states are too close to rank with confidence. One of them has opposed spins and no net moment, and the values are for another.", "This is the lowest state found from 11 collinear starts. The list's distances and energies, per Pu, are from rougher runs with fewer k-points, on one structure close to the final one. With the two compared states relaxed and with the full k-points, the best other state lies within 0.1 meV per Pu of it. In the rougher runs, an opposed order at +0.3 meV per Pu has a gap in r²SCAN that is 0.05 eV wider than parallel spins'.", "The starting structure's symmetry leaves electrons in a partly filled degenerate level, so strains that split it were tried too, and led to this state.", "Parallel spins gain 367 meV per Pu on leaving the crystal's symmetry, under which the electrons share a degenerate level's orbitals equally. That comes from filling some of those orbitals rather than others, together with the distortion, and mostly from the filling if the atoms hardly move.", "Spin–orbit coupling, which the search of orders leaves out, splits an f shell's levels by itself, so the real crystal may gain nothing by distorting."]}}